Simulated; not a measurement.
{"formula": "HfTi2O6", "space_group": "C2/m", "property": "elastic stiffness", "method": {"name": "r²SCAN, from the stresses under strains of about 1% with the atoms relaxed, at 0 K", "program": "dft", "known_error": "In our tests of r²SCAN on semiconductors and insulators without moments, the bulk modulus was typically 6% from the measured one (167 crystals), and the shear modulus 4%, mostly too high (57)."}, "notes": ["The constants are the independent ones, in Voigt's notation, with x along a and y in the plane of a and b.", "The first three moduli are a polycrystal's, as Hill's means of Reuss's and Voigt's bounds, and they give the sound speeds and the Debye temperature. The hydrostatic bulk modulus is a single crystal's, in the limit of zero pressure. The minimum conductivity is Cahill's estimate of what vibrations alone would carry in the same solid fully disordered, at high temperature, and isn't the crystal's.", "An elastically stable crystal can still have unstable vibrations.", "The values leave out spin–orbit coupling.", "The remaining notes are on the crystal's structure and ground state.", "In a wide-gap oxide of Ti, V, Nb, Ta, Mo or W, the gap in r²SCAN is typically 0 to 15% below the measured edge of absorption, by our tests."], "structure": {"cell": {"a": 9.82, "b": 3.623, "c": 6.628, "beta": 118.74}, "sites": [["Hf", "2a", 0, 0, 0], ["Ti", "4i", 0.1775, 0, 0.6224], ["O", "4i", 0.0216, 0, 0.704], ["O", "4i", 0.2775, 0, 0.3984], ["O", "4i", 0.3585, 0, 0.9076]], "relaxed_in": "r²SCAN", "starting_structure": "a calculated one from the Alexandria database"}, "values": {"bulk_modulus_GPa": 174, "shear_modulus_GPa": 77.6, "young_modulus_GPa": 203, "poisson_ratio": 0.31, "elastically_stable": true, "elastic_constants_GPa": {"C11": 300, "C12": 133, "C13": 119, "C22": 357, "C23": 128, "C33": 238, "C44": 111, "C55": 96.0, "C66": 54.8, "C15": 3.7, "C25": -2.2, "C35": -67.6, "C46": 19.4}, "density_g_per_cm3": 5.95, "hydrostatic_bulk_modulus_GPa": 164, "bulk_modulus_bounds_GPa": [164, 184], "shear_modulus_bounds_GPa": [68.6, 86.7], "universal_anisotropy_index": 1.4, "bulk_over_shear_modulus": 2.24, "young_moduli_along_x_y_z_GPa": [212, 260, 123], "linear_compressibilities_along_x_y_z_per_TPa": [1.4, 0.96, 3.73], "longitudinal_sound_speed_km_per_s": 6.83, "transverse_sound_speed_km_per_s": 3.61, "mean_sound_speed_km_per_s": 4.04, "debye_temperature_K": 533, "minimum_lattice_thermal_conductivity_W_per_m_K": 1.5}, "ground_state": {"method": "r²SCAN", "program": "dft", "energy_above_hull_meV_per_atom": 62, "magnetic_order": "none"}, "run_times": {"this_property": ["r²SCAN relaxation in a fixed cell for the elastic constants, 8 runs (9 atoms, 192 k-points): from 13 s (2 steps) to 36 s (5 steps) on 4 vCPUs, summing to 3.4 min.", "r²SCAN relaxation in a fixed cell for the elastic constants (9 atoms, 192 k-points, 5 steps): 9 s on 16 vCPUs (AMD EPYC).", "Together these used 16 vCPU-minutes."]}}